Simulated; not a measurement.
{"formula": "Zr3Ta", "space_group": "Pmmn", "property": "orbital make-up of the electronic states", "method": {"name": "r²SCAN, with Löwdin's projections of the states", "program": "our DFT code", "known_error": "In our tests on 61 crystals, our DFT code and VASP agreed within 0.05 eV on a centre and 1 point on a share nine times in ten, but another choice of orbitals often changes a share by 10 to 60% of itself, and typically moves a centre by 0.1 eV, or by 0.3 for an early metal's d and 0.7 for a metal's p."}, "notes": ["Our DFT code projects the states on free atoms' orbitals, made orthogonal by Löwdin's method, and our own script averages over energy, so counts and shares are approximate.", "A shell's centre is the mean energy of the middle 80% of its filled states, over all its element's atoms, and its marks are the means around their 10% and 90% points. Its count includes its share of the bonds, so a formally empty shell has one too.", "Energies are from the Fermi level, and states are counted down to −17 eV. A shell may have gaps between its marks, so its centre is a mean and needn't be a level. Weight in a distant band can pull a mark far out, and the centre too.", "Densities of states are of both spins, and are converged to about 5%, except beside narrow peaks and in dips. Those at the Fermi level are averaged over about 0.1 eV, so beside a steep edge they take in its tail.", "The rest of the states lies in shells that aren't named, such as most elements' outer s, or in no orbital, as between the atoms. Most metals' empty p shells aren't projected on, so their neighbours' counts and shares take in part of that weight.", "These states are calculated without spin–orbit coupling, which would split Ta 5d."], "values": {"filled_shells": {"Zr 4d": {"electrons_per_atom": 3.1, "centre_eV": -1.48, "lower_mark_eV": -3.0, "upper_mark_eV": -0.3}, "Ta 5d": {"electrons_per_atom": 4.0, "centre_eV": -1.34, "lower_mark_eV": -2.7, "upper_mark_eV": -0.3}}, "states_at_the_fermi_level_per_eV_per_atom": 0.86, "mean_states_per_eV_per_atom_in_ranges_from_the_fermi_level": {"−1.5 to 0 eV": 1.36, "−0.3 to 0 eV": 1.07, "0 to 0.3 eV": 0.83, "0 to 1.5 eV": 1.05}, "shares_at_the_fermi_level_percent": {"Zr 4d": 61, "Ta 5d": 26, "the rest": 13}, "states_at_the_fermi_level_per_eV_per_atom_of_its_element": {"Zr 4d": 0.7, "Ta 5d": 0.9}}, "structure": {"origin_choice": 2, "cell": {"a": 4.747, "b": 7.192, "c": 5.103}, "sites": [["Zr", "2a", 0.25, 0.25, 0.1802], ["Zr", "4e", 0.25, 0.0023, 0.7111], ["Ta", "2b", 0.25, 0.75, 0.2022]], "relaxed_in": "r²SCAN", "starting_structure": "a calculated one from the Open Quantum Materials Database"}, "ground_state": {"method": "r²SCAN", "program": "our DFT code", "energy_above_hull_meV_per_atom": 126, "magnetic_order": "none"}, "notes_on_the_results": {"notes": ["Within 1.5 eV of the Fermi level the density of states, per eV and atom and averaged over about 0.1 eV, is highest (2.00) at −0.85 eV. It stays above half of that from −1.28 to −0.12 eV. Within 1.5 eV of the Fermi level it is lowest (0.54) at +1.45 eV."]}, "run_times": {"this_property": ["Our DFT code, r²SCAN single point with density of states (8 atoms, 280 k-points, 1,638-point k-mesh for the density of states): 15 s on 16 vCPUs (AMD EPYC)."]}}